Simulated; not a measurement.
{"subject": "A step of wet etching: the Si–Si bond of Si(SiH₃)₂(OH)–SiH₃, attacked in water by HO₂⁻, as an oxidant, with 2 further water molecules", "context": "The cluster is a free molecule that stands for one site of silicon, with no lattice to hold it. The etchant is met in the SC-1 clean. Clusters and etchants are crossed systematically, so this needn't be a workable etch, and one step's rate isn't a film's etch rate.", "cluster_smiles": "O[Si:1]([SiH3])([SiH3])[SiH3:2]", "etchant_smiles": "[O-:3][OH:4]", "numbered_atoms": "1 is the centre, 2 leaves it, and 3 or an atom like it attacks, and parts from 4. Protons on N, O, S and halogens are free to move, so the names are of the starting forms.", "total_charge": -1, "method": {"search": "A learned potential (OrbMol-v2), with a correction for the solvent that we fitted to DFT, searched at random for the complexes, intermediates and saddles, with protons passing directly or by way of the other molecules. It kept only paths on which the named etchant breaks the named bond, though a water may bind the centre too, and which leave the cluster's other bonds whole. So an attack by another of the molecules, on another bond or on a capping group may be faster. Most of that search ran on a quicker network that we taught to copy the potential, which then refined the lowest. All structures are closed shells, so no path by way of radicals, or of the solid's own electrons and holes, was searched.", "structures_and_vibrations": "B3LYP-D4 in PySCF, in a C-PCM continuum of water with SMD's radii (but at least 2 Å for metals), then converged the lowest candidates, followed each saddle downhill to both its ends by relaxations in short steps, and gave the vibrations, by differences of its forces. Its basis is def2-SVP on H to F, and def2-TZVP on heavier atoms without the main groups' f functions, with diffuse functions on N, chalcogens and halogens. Every structure, vibration and energy here is from DFT or beyond. ", "energies": "Final energies are single points by PySCF, in the def2-TZVPD basis with density fitting, in SMD's continuum of water at 25 °C, with SMD18's radii for Br and I and at least 2 Å for each metal. Elements past Kr have def2's scalar-relativistic core potentials, and there is no other relativity, no spin–orbit coupling and no counterpoise correction. The second continuum is C-PCM, with 1.2 times the van der Waals radii (1.32 Å for H, and at least 2.4 Å for metals) and no surface tensions. The values in a vacuum are on the same structures. There most ions with two or more negative charges don't bind their last electrons, which only the basis holds in. CCSD(T) is a composite estimate of its basis limit in a vacuum, with ωB97M-V's solvation energy added: Hartree–Fock in quadruple zeta, MP2's correlation extrapolated from triple and quadruple zeta (both by PySCF), and Psi4's DLPNO-CCSD(T) less its local MP2 in triple zeta, with its normal cut-offs, but for a tight one on pairs and looser ones on triples. The bases are jun-cc-pV(n+d)Z for H, B to F and Al to Cl, cc-pwCVnZ for the d block, and aug-cc-pwCVnZ less its highest diffuse shell for the heavier p block, with core potentials from Cu on. The d block's outer cores and the heavier p block's d shells are correlated, and other cores are frozen. On 14 small reactions of ours, the local approximation was 0.014 eV (0.6% of their mean size) from canonical CCSD(T) on average, and at most 0.04 eV (3%), and bound every complex a little too weakly.", "charges_and_bond_orders": "Charges, Wiberg's bond orders (both in intrinsic atomic orbitals) and frontier levels are ωB97M-V's in SMD. Atoms are numbered by their lines in that point's own structure, and angles are in degrees.", "free_energies": "A free energy adds to each method's energy the zero-point and thermal terms of a rigid rotor and harmonic oscillator, with Grimme's free-rotor entropy for soft modes, at 1 mol/L. Each state is the lowest arrangement that was found for it, with no symmetry number or entropy of conformers, so values are for one bond. Changes of conformer and of hydrogen bonds, the moves of protons away from an intermediate's centre or within the reactants' and products' complexes, and a metal's uptake of water are all taken to be fast.", "barriers_and_rates": "The barrier is the largest rise in free energy along the path, from the separate reactants, their complex, or any intermediate that is reached before that rise's top. B3LYP-D4, with estimated thermal terms, judges which minima off the path are so reached. But where such a minimum seemed deep enough to raise the barrier, and its way in lay within about 30 kJ/mol of that top, ωB97M-V at 25 °C settles it for all methods. Every method's barrier is along the path that is lowest by ωB97M-V, which needn't be its own lowest. Rates are Eyring's, with no tunnelling or recrossing. The continuum is that of pure water at 25 °C at every temperature, which is a rough stand-in for a hot or concentrated bath, and its own entropy is counted in the energy. Bringing molecules together costs a gas's entropy here, so a barrier from the separate reactants probably grows too fast with temperature, by roughly 15 kJ/mol in 100 K, and these rates give no reliable activation energy."}, "known_errors": "These calculations missed their check against measurements, in every method. On 31 measured rates of molecules in water, ωB97M-V's barriers are 13 kJ/mol (17%) off on average, which is over a hundredfold in rate. It orders 49 of 53 clearly different pairs of molecules' rates rightly, but its differences are about as far off as the measured ones are large. Against 19 etch rates of Si, Ge and their compounds, each taken as one site's barrier, it's 27 kJ/mol (30%) off, and orders only 16 of 21 clear pairs rightly, so it doesn't predict selectivities. Its 22 activation energies are 30 kJ/mol (51%) too low on average. No molecule tested an oxidation, fluoride's attack on Si, or any bond of Si or Ge but Si–O, and nothing tested HfO₂, ZrO₂, a low-k film or any III–V compound but AlN. For Si–Si and Si–H bonds, ωB97M-V's barriers are 4 kJ/mol (5%) off on average against five etch rates of silicon, in baths with no oxidant. In our oxidations by peroxides, ωB97M-V is on average 14 kJ/mol (about 12% of the barrier) above CCSD(T) at 100 highest saddles whose O–O is over 1.7 Å, by up to 49, but on average level with it at 292 shorter ones. So a barrier with a long O–O is probably too high, and its choice between two mechanisms with unlike O–O lengths is unreliable. The products' complex is the lowest oxidised form that was found, which may lie further steps beyond the last saddle. In our own tests, three new searches in place of the one, with an earlier and less thorough way of following them up, moved 102 barriers by 4 kJ/mol (6%) on average, 13 of them by over 10, and by at most 26. Converging and vibrating the structures again in a triple-zeta basis on every atom moved 21 smaller cases' barriers by 1.2 kJ/mol (1.4%) on average, and by at most 4. The forces leave out the grid's response. Adding it, on a finer grid, moved 34 structures' free energies by 0.3 kJ/mol on average (0.4% of a typical barrier), and by at most 3.", "separate_reactants": {"about": "The zero of every level is the cluster alone at 1 mol/L, and the etchant together with its waters at 1 mol/L, each in the continuum.", "cluster": {"centre": "Si2", "centre's_charge": 0.52, "centre's_neighbours": [{"atoms": "Si2–Si5", "group": "SiH₃, which leaves", "length_ang": 2.355, "bond_order": 0.95, "charge": 0.36}, {"atoms": "Si2–O1", "group": "OH", "length_ang": 1.682, "bond_order": 0.74, "charge": -0.9, "hydrogen_bonds_accepted": 0, "angle_from_the_leaving_atom": 111}, {"atoms": "Si2–Si3", "group": "SiH₃", "length_ang": 2.348, "bond_order": 0.97, "charge": 0.39, "angle_from_the_leaving_atom": 110}, {"atoms": "Si2–Si4", "group": "SiH₃", "length_ang": 2.355, "bond_order": 0.95, "charge": 0.36, "angle_from_the_leaving_atom": 109}], "highest_filled_eV": -9.275, "lowest_empty_eV": 0.667}, "etchant_with_its_waters": {"molecules": "HO₂⁻ + 2 H₂O", "highest_filled_eV": -8.698}}, "mechanism": "oxidation in several steps", "lowest_path_found": [{"point": "the reactants' complex", "molecules": "Si₄H₉O⁻ + H₂O₂ + 2 H₂O", "free_energy_at_25_C_kJ_per_mol": {"ωB97M-V": -4.1, "PBE0-D3(BJ)": -9.3, "r²SCAN-D4": -13.2, "LC-ωPBE-D3(BJ)": -0.9, "CCSD(T)": -5.2, "ωB97M-V in C-PCM": -12.3}, "energy_without_thermal_terms_by_ωB97M-V_kJ_per_mol": -71.6, "centre": "Si2", "centre's_charge": 0.58, "centre's_neighbours": [{"atoms": "Si2–Si5", "group": "SiH₃, which leaves", "length_ang": 2.364, "bond_order": 0.92, "charge": 0.3}, {"atoms": "Si2–O1", "group": "O", "length_ang": 1.619, "bond_order": 0.9, "charge": -1.05, "hydrogen_bonds_accepted": 2, "angle_from_the_leaving_atom": 113}, {"atoms": "Si2–Si3", "group": "SiH₃", "length_ang": 2.362, "bond_order": 0.93, "charge": 0.32, "angle_from_the_leaving_atom": 105}, {"atoms": "Si2–Si4", "group": "SiH₃", "length_ang": 2.361, "bond_order": 0.93, "charge": 0.32, "angle_from_the_leaving_atom": 106}]}, {"point": "saddle 1", "what": "Between the two ends of its descents, Si2–O6 forms.", "unstable_mode_per_cm": "91i", "that_mode_mostly_changes": ["Si2–O6"], "free_energy_at_25_C_kJ_per_mol": {"ωB97M-V": 17.9, "PBE0-D3(BJ)": 24.1, "r²SCAN-D4": 16.7, "LC-ωPBE-D3(BJ)": 26.6, "CCSD(T)": 22.7, "ωB97M-V in C-PCM": 9.8}, "energy_without_thermal_terms_by_ωB97M-V_kJ_per_mol": -46.7, "centre": "Si2", "centre's_charge": 0.61, "centre's_neighbours": [{"atoms": "Si2–Si5", "group": "SiH₃, which leaves", "length_ang": 2.352, "bond_order": 0.93, "charge": 0.33}, {"atoms": "Si2–O1", "group": "OH", "length_ang": 1.684, "bond_order": 0.73, "charge": -0.91, "hydrogen_bonds_accepted": 0, "angle_from_the_leaving_atom": 122}, {"atoms": "Si2–Si3", "group": "SiH₃", "length_ang": 2.387, "bond_order": 0.89, "charge": 0.28, "angle_from_the_leaving_atom": 99}, {"atoms": "Si2–Si4", "group": "SiH₃", "length_ang": 2.348, "bond_order": 0.93, "charge": 0.34, "angle_from_the_leaving_atom": 112}, {"atoms": "Si2–O6", "group": "O(O)", "length_ang": 2.316, "bond_order": 0.18, "charge": -0.54, "hydrogen_bonds_accepted": 2, "angle_from_the_leaving_atom": 81}]}, {"point": "intermediate 1", "what": "an adduct", "molecules": "Si₄H₁₁O₃⁻ + 2 H₂O", "free_energy_at_25_C_kJ_per_mol": {"ωB97M-V": 11.2, "PBE0-D3(BJ)": 11.0, "r²SCAN-D4": -4.0, "LC-ωPBE-D3(BJ)": 30.1, "CCSD(T)": 13.5, "ωB97M-V in C-PCM": -2.7}, "energy_without_thermal_terms_by_ωB97M-V_kJ_per_mol": -60.0, "centre": "Si2", "centre's_charge": 0.77, "centre's_neighbours": [{"atoms": "Si2–Si5", "group": "SiH₃, which leaves", "length_ang": 2.482, "bond_order": 0.72, "charge": 0.21}, {"atoms": "Si2–O1", "group": "OH", "length_ang": 1.757, "bond_order": 0.56, "charge": -0.91, "hydrogen_bonds_accepted": 1, "angle_from_the_leaving_atom": 162}, {"atoms": "Si2–Si3", "group": "SiH₃", "length_ang": 2.38, "bond_order": 0.88, "charge": 0.26, "angle_from_the_leaving_atom": 91}, {"atoms": "Si2–Si4", "group": "SiH₃", "length_ang": 2.353, "bond_order": 0.91, "charge": 0.29, "angle_from_the_leaving_atom": 93}, {"atoms": "Si2–O7", "group": "O(O)", "length_ang": 1.769, "bond_order": 0.59, "charge": -0.57, "hydrogen_bonds_accepted": 0, "angle_from_the_leaving_atom": 74}]}, {"point": "saddle 2", "what": "Between the two ends of its descents, Si5–O7 forms, Si2–Si5 breaks, O6–O7 breaks and H10 moves from O1 to O6.", "unstable_mode_per_cm": "327i", "that_mode_mostly_changes": ["O6–O7", "Si5–O7"], "free_energy_at_25_C_kJ_per_mol": {"ωB97M-V": 17.2, "PBE0-D3(BJ)": 12.0, "r²SCAN-D4": -13.6, "LC-ωPBE-D3(BJ)": 42.4, "CCSD(T)": 13.1, "ωB97M-V in C-PCM": 2.9}, "energy_without_thermal_terms_by_ωB97M-V_kJ_per_mol": -51.1, "centre": "Si2", "centre's_charge": 0.8, "centre's_neighbours": [{"atoms": "Si2–Si5", "group": "SiH₃, which leaves", "length_ang": 2.516, "bond_order": 0.64, "charge": 0.23}, {"atoms": "Si2–O1", "group": "OH", "length_ang": 1.749, "bond_order": 0.56, "charge": -0.91, "hydrogen_bonds_accepted": 1, "angle_from_the_leaving_atom": 163}, {"atoms": "Si2–Si3", "group": "SiH₃", "length_ang": 2.361, "bond_order": 0.9, "charge": 0.27, "angle_from_the_leaving_atom": 91}, {"atoms": "Si2–Si4", "group": "SiH₃", "length_ang": 2.356, "bond_order": 0.91, "charge": 0.29, "angle_from_the_leaving_atom": 92}, {"atoms": "Si2–O7", "group": "O(O)", "length_ang": 1.74, "bond_order": 0.62, "charge": -0.58, "hydrogen_bonds_accepted": 0, "angle_from_the_leaving_atom": 69}], "other_changing_bonds": [{"atoms": "Si5–O7", "length_ang": 2.494, "bond_order": 0.15}, {"atoms": "O6–O7", "length_ang": 1.589, "bond_order": 0.84}]}, {"point": "the products' complex", "molecules": "Si₄H₉O₂⁻ + 3 H₂O", "free_energy_at_25_C_kJ_per_mol": {"ωB97M-V": -532.2, "PBE0-D3(BJ)": -508.2, "r²SCAN-D4": -521.9, "LC-ωPBE-D3(BJ)": -519.8, "CCSD(T)": -542.3, "ωB97M-V in C-PCM": -538.7}, "energy_without_thermal_terms_by_ωB97M-V_kJ_per_mol": -589.7, "centre": "Si2", "centre's_charge": 1.08, "centre's_neighbours": [{"atoms": "Si2–Si5", "group": "SiH₃(O), which leaves", "length_ang": 3.101, "bond_order": 0, "charge": 1.03}, {"atoms": "Si2–O1", "group": "O", "length_ang": 1.605, "bond_order": 0.92, "charge": -1.02, "hydrogen_bonds_accepted": 3}, {"atoms": "Si2–Si3", "group": "SiH₃", "length_ang": 2.361, "bond_order": 0.9, "charge": 0.29}, {"atoms": "Si2–Si4", "group": "SiH₃", "length_ang": 2.361, "bond_order": 0.9, "charge": 0.29}, {"atoms": "Si2–O6", "group": "O(Si)", "length_ang": 1.675, "bond_order": 0.67, "charge": -1.01, "hydrogen_bonds_accepted": 0}], "imaginary_modes_counted_as_real_per_cm": ["8i"]}], "barrier": {"at_25_C_kJ_per_mol": {"ωB97M-V": 21.9, "PBE0-D3(BJ)": 33.4, "r²SCAN-D4": 29.9, "LC-ωPBE-D3(BJ)": 43.3, "CCSD(T)": 27.9, "ωB97M-V in C-PCM": 22.1}, "range_over_the_methods_kJ_per_mol": 21.4, "that_range_as_percent_of_ωB97M-V's_barrier": 98, "by_ωB97M-V_it_runs": "from the reactants' complex to saddle 1", "its_parts_by_ωB97M-V_kJ_per_mol": {"energy_in_a_vacuum": 18.0, "the_continuum": 7.0, "zero_point_energy": -3.0, "thermal_enthalpy": 0.2, "minus_T_times_entropy": -0.2}, "the_same_rise_by_the_structures'_B3LYP-D4_kJ_per_mol": 38.0}, "rates": [{"celsius": 25, "barrier_by_ωB97M-V_kJ_per_mol": 21.9, "log10_of_the_rate_per_second_with_1_mol_per_L_of_etchant": {"ωB97M-V": 8.9, "PBE0-D3(BJ)": 6.9, "r²SCAN-D4": 7.6, "LC-ωPBE-D3(BJ)": 5.2, "CCSD(T)": 7.9, "ωB97M-V in C-PCM": 8.9}, "log10_of_the_dilute_rate_constant_from_the_separate_reactants_by_ωB97M-V_L_per_mol_s": 9.7}, {"celsius": 80, "barrier_by_ωB97M-V_kJ_per_mol": 28.1, "log10_of_the_rate_per_second_with_1_mol_per_L_of_etchant": {"ωB97M-V": 8.7, "PBE0-D3(BJ)": 7.8, "r²SCAN-D4": 8.5, "LC-ωPBE-D3(BJ)": 5.0, "CCSD(T)": 8.0, "ωB97M-V in C-PCM": 9.6}}], "net_reaction": {"about": "That bond's reaction with the neutral reagent, between separate molecules in the continuum with no explicit water, each at 1 mol/L but for water, which is pure. The path's own products may differ from these, as by taking up water. Against eight measured equilibria, ωB97M-V's net reactions are 28 kJ/mol (109%) too favourable for the four in which HF replaces a borate's OH, and 6 (47%) off on average for the rest.", "smiles": "OO + O[Si]([SiH3])([SiH3])[SiH3] >> O + O[Si]([SiH3])([SiH3])O[SiH3]", "free_energy_at_25_C_kJ_per_mol": {"ωB97M-V": -517.2, "PBE0-D3(BJ)": -489.3, "r²SCAN-D4": -503.6, "LC-ωPBE-D3(BJ)": -505.8, "CCSD(T)": -525.8, "ωB97M-V in C-PCM": -519.5}, "energy_without_thermal_terms_by_ωB97M-V_kJ_per_mol": -532.8}, "other_saddles_or_held_points": {"about": "These are the structures' own B3LYP-D4 energies, with no thermal terms, above the reactants' complex. None is on the paths above.", "list": [{"between": ["the reactants' complex", "an intermediate with the bond whole"], "is_a_saddle": true, "energy_kJ_per_mol": 40.1, "changing_bonds_ang": ["Si–O 3.10"]}, {"between": ["intermediate 1", "an intermediate with the bond whole"], "is_a_saddle": true, "energy_kJ_per_mol": 49.1, "changing_bonds_ang": ["Si–O 2.91", "Si–O 2.27"]}, {"between": ["the products' complex", "an intermediate with the bond whole"], "is_a_saddle": true, "energy_kJ_per_mol": 54.0, "changing_bonds_ang": ["Si–Si 2.42", "Si–O 2.60", "O–O 1.63"]}]}, "starts_in_the_search": 8899, "series": ["Si–SiH₃, with OH or SiH₃ on the centre, in which what changes is the number of SiH₃ groups on the centre", "Si(OH)–SiH₃, with SiH₃ or GeH₃ on the centre, in which what changes is the number of GeH₃ groups on the centre", "M(OH) with three M′H₃ groups, one of which leaves, in which what changes is the elements M and M′", "Si(SiH₃)(OH)R–SiH₃, in which what changes is the group R on the centre", "Si(SiH₃)₂(OH)–SiH₃ with each etchant"], "structures_ang": {"the separate cluster": ["O 1.769 0.957 -0.796", "Si 0.400 0.199 -0.180", "Si 0.738 -2.098 -0.523", "Si 0.139 0.630 2.121", "Si -1.545 0.896 -1.312", "H 1.812 1.925 -0.749", "H 1.955 -2.570 0.191", "H -0.440 -2.839 0.001", "H 0.890 -2.403 -1.970", "H 1.317 0.153 2.893", "H -0.026 2.088 2.373", "H -1.073 -0.075 2.619", "H -1.761 2.358 -1.143", "H -2.724 0.178 -0.758", "H -1.449 0.602 -2.767"], "the reactants' complex": ["O 0.657 0.386 -1.103", "Si -0.369 1.043 -0.037", "Si -1.951 2.480 -1.041", "Si 0.702 2.339 1.621", "Si -1.639 -0.573 1.130", "O 2.884 -0.534 -0.225", "O 2.457 -1.247 0.959", "O 0.030 -1.934 -2.124", "O 1.234 -3.374 -0.177", "H 2.005 -0.133 -0.573", "H -2.889 3.041 -0.027", "H -1.303 3.633 -1.732", "H -2.775 1.770 -2.062", "H 1.622 1.533 2.471", "H -0.304 2.968 2.525", "H 1.510 3.442 1.024", "H -0.783 -1.500 1.924", "H -2.447 -1.416 0.202", "H -2.591 0.073 2.078", "H 2.048 -2.074 0.579", "H 0.225 -1.010 -1.758", "H -0.936 -2.012 -2.125", "H 0.763 -2.914 -0.923", "H 1.849 -3.988 -0.605"], "saddle 1": ["O -1.798 1.012 -0.590", "Si -0.146 0.935 -0.275", "Si 0.290 3.269 -0.525", "Si 1.230 -0.035 -1.910", "Si 0.700 0.615 1.897", "O -0.666 -1.305 -0.001", "O -1.769 -1.716 -0.869", "O -2.004 -1.749 2.282", "O 0.947 -3.419 0.139", "H -2.180 0.121 -0.726", "H -0.156 3.813 -1.844", "H -0.351 4.137 0.511", "H 1.756 3.548 -0.441", "H 1.889 0.947 -2.821", "H 0.433 -0.952 -2.776", "H 2.319 -0.840 -1.289", "H -0.307 1.012 2.922", "H 1.155 -0.764 2.217", "H 1.876 1.516 2.078", "H -1.330 -1.885 -1.722", "H -1.488 -1.563 1.449", "H -2.567 -0.971 2.399", "H 1.807 -3.117 -0.188", "H 0.360 -2.611 0.083"], "intermediate 1": ["O -0.719 -1.031 -1.056", "Si 0.513 0.080 -0.479", "Si -0.917 1.955 -0.807", "Si 2.064 0.095 -2.247", "Si 1.974 1.422 1.012", "O 0.516 -2.428 0.815", "O 0.972 -0.993 0.850", "O -3.078 -1.097 0.309", "O -1.687 -2.186 2.398", "H -0.501 -1.942 -0.776", "H -1.615 2.347 0.458", "H -0.132 3.155 -1.220", "H -2.003 1.793 -1.823", "H 2.681 1.445 -2.405", "H 3.196 -0.849 -1.993", "H 1.519 -0.278 -3.588", "H 2.190 2.812 0.487", "H 3.363 0.902 1.232", "H 1.432 1.640 2.393", "H -0.254 -2.389 1.444", "H -2.265 -0.985 -0.251", "H -3.438 -0.206 0.430", "H -2.264 -1.740 1.728", "H -1.547 -1.524 3.092"], "saddle 2": ["O -0.561 -1.204 -1.068", "Si 0.544 0.015 -0.475", "Si -0.984 1.814 -0.504", "Si 2.008 0.171 -2.314", "Si 2.117 1.334 0.981", "O 0.495 -2.401 1.049", "O 1.039 -0.914 0.911", "O -3.057 -1.298 0.008", "O -1.809 -1.700 2.418", "H -0.346 -2.060 -0.644", "H -1.574 2.042 0.850", "H -0.299 3.084 -0.881", "H -2.145 1.663 -1.434", "H 2.646 1.516 -2.409", "H 3.126 -0.812 -2.175", "H 1.387 -0.100 -3.645", "H 2.335 2.708 0.410", "H 3.501 0.779 1.116", "H 1.662 1.596 2.383", "H -0.300 -2.213 1.609", "H -2.202 -1.186 -0.485", "H -3.580 -0.505 -0.182", "H -2.342 -1.475 1.615", "H -1.661 -0.854 2.866"], "the products' complex": ["O 0.095 -0.367 0.865", "Si 0.297 0.570 -0.422", "Si 0.219 2.860 0.147", "Si 2.291 0.033 -1.566", "Si -2.307 -0.541 -1.690", "O -0.934 0.352 -1.537", "O 2.012 -0.508 2.719", "O 0.113 -3.012 0.533", "O -2.040 -0.014 2.407", "H -0.548 -3.193 -0.150", "H 1.301 3.218 1.108", "H 0.381 3.744 -1.044", "H -1.081 3.213 0.787", "H 2.507 0.887 -2.769", "H 2.283 -1.386 -2.026", "H 3.481 0.207 -0.685", "H -2.940 -0.186 -2.981", "H -1.995 -1.993 -1.678", "H -3.251 -0.248 -0.581", "H 1.310 -0.451 2.010", "H 0.094 -2.018 0.641", "H 2.751 -0.966 2.293", "H -1.243 -0.144 1.815", "H -2.797 -0.056 1.804"]}, "run_times": ["search by a learned potential (OrbMol-v2) plus a model of solvation (24 atoms): 719 s on 32 vCPUs (AMD EPYC).", "convergence of saddles, with the descents to their ends, by B3LYP-D4 in C-PCM water, in PySCF, 5 runs (24 atoms): 537 to 783 s each on 8 vCPUs (AMD EPYC).", "relaxation of the lowest candidates by B3LYP-D4 in C-PCM water, in PySCF, 4 runs (24 atoms): 104 to 473 s each on 8 vCPUs (AMD EPYC, Intel Xeon).", "vibrations by B3LYP-D4 in C-PCM water, in PySCF, 7 runs (15 to 24 atoms): 125 to 913 s each on 16 vCPUs (AMD EPYC, Intel Xeon).", "def2-TZVPD single points in PySCF, in four functionals in SMD water, and in ωB97M-V also in C-PCM and a vacuum, 13 runs (3 to 24 atoms): 18 to 928 s each on 4 vCPUs (AMD EPYC, Intel Xeon).", "search by a learned potential (OrbMol-v2) plus a model of solvation, 3 runs (9 to 16 atoms): 21 to 182 s each on 16 vCPUs (AMD EPYC).", "relaxation of the lowest candidates by B3LYP-D4 in C-PCM water, in PySCF, 5 runs (3 to 16 atoms): 17 to 224 s each on 4 vCPUs (AMD EPYC).", "vibrations by B3LYP-D4 in C-PCM water, in PySCF, 3 runs (3 to 9 atoms): 7 to 74 s each on 4 vCPUs (AMD EPYC).", "search by a learned potential (OrbMol-v2) plus a model of solvation, 2 runs (3 to 4 atoms): 10 to 60 s each on 4 vCPUs (AMD EPYC)."]}